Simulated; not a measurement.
{"step": "SiF4* → SiF3* + F*", "covered_by": "F*, 16 in the cell, or 10.2 a nm²", "face": "IrSi(011)", "about": "Part of a network of reactions for the thermal atomic layer deposition of IrSi on itself. The slab was cut from the crystal at rev-vdW-DF2's lattice (a = 5.556, b = 3.295, c = 6.265 Å), and is 7.4 Å thick, with its lowest 50% of atoms held and Si outermost. In rev-vdW-DF2 it had the lowest surface energy, by only 1 to 3%, of 38 endings of 9 low-index faces that aren't polar, each in its smallest cell, at chemical potentials midway between those of the film's equilibria with its two neighbouring solids. In rev-vdW-DF2's tests of this slab with Cl, CO and an adatom, a finer k-mesh than the energies' moved an energy of adsorption by up to 0.03 eV (1.6%), and more held layers by 0.07 eV (4.1%), where the percentages are of those energies' mean size.", "method": "Plane-wave PAW DFT in our DFT code. rev-vdW-DF2 made the structures and vibrations, from starts that learned potentials proposed, and r²SCAN+rVV10, optB88-vdW and RPBE are single points on those structures. optB88-vdW is close kin to rev-vdW-DF2, so their agreement shows little. RPBE has no dispersion, so it binds large fragments too weakly, to the slab and to each other. A star marks what is adsorbed. Energies are electronic, with no zero-point energy unless they say so. PET-MAD ran with D3 dispersion. The slab is Ir48Si48, with its lowest 48 atoms held, in a cell of 1.57 nm² by 27.5 Å, with a dipole correction. Its k-mesh is 2×2 shifted for structures and 2×2 shifted for energies, which are extrapolated from a Gaussian smearing of 0.2 eV. Each energy had a search for lower electronic states. rev-vdW-DF2's also tested for a magnet, and the other methods have spin only where it found one. In a bond or a structure the slab's atoms are marked (s) and the layer's (l), and z is from the slab's highest atom under the layer alone. Atoms count as bonded within 1.22 times the sum of their covalent radii plus 0.1 Å, and hollows of different stacking aren't told apart. Wavenumbers are with the slab held still, so by the reduced mass the stretch of a bond to one of its atoms is too low, by up to about half where that atom is much the lighter. The layer is held still too, so the stretch of a heavy atom's bond to one of its light atoms can be several times too low. The layer's copies are spectators, and whatever the equation names is added to them. Every structure has that same count, which stay whole on the slab but are arranged anew, and its energy is taken against the layer alone, as its own search arranged it, which needn't be the lowest way. What is added can squeeze the spectators into the rest of a small cell, which can cost more than on a wide face at this coverage. Only a metal atom that is added, bare or in a complex, may bond to spectators, and not if one of its ligands is their like. Any other bond to one counts as another species, and so as another step. Whether such a layer would form, or last at a process's temperature, isn't tested here. Each reactant and product is at its lowest found, in a cell of its own with the whole layer. But SiF4* was sought by landing the free molecule, so a lower form may lie behind a barrier. A path may pass through such a form, and the values still count from the given one.", "the_layer_alone_in_rev-vdW-DF2": {"copies_by_their_bonds": {"F to 1 Si": 14, "F to 1 Ir and 1 Si": 2}, "it_rebuilds_the_face": "It moves atoms of the slab by up to about 1.5 Å."}, "search": "The learned potential PET-MAD began 18 scans and 40 guesses with the bonds half made, tried tops in 112 further arrangements of the spectators, and refined the lowest.", "known_errors": ["Against 15 barriers of small molecules on Ru, Rh, Ir and NiAl, derived from measurements (three are those of functionals that match molecular beams, one of them RPBE), the mean absolute error was 0.41 eV (46% of the mean size) in rev-vdW-DF2, 0.50 (55%) in r²SCAN+rVV10, 0.35 (39%) in optB88-vdW and 0.16 (18%) in RPBE. On average rev-vdW-DF2 put the 7 from the gas 0.56 eV (77%) too low, the 5 splittings on the surface 0.29 eV (31%) too low and the 3 recombinations 0.28 eV (22%) too high. In rev-vdW-DF2, 29 differences between them of over 0.2 eV (0.87 on average) were 58% off, and 86% had the right sign. So rev-vdW-DF2 missed our pass mark (0.2 eV and 25%, with differences under 50% off and 85% right in sign). RPBE met it. Trends between faces are barely tested. No measured case had a halogen, a precursor or a large ligand, or was on Mo or a silicide.", "That check is of clean faces. Among spectators only two values were checked, water's binding among O on Ru and CO's barrier to burning among O on Rh (with 0.44 of a layer, against the measured 0.5), and the mean absolute error was 0.18 eV (20% of the mean size) in rev-vdW-DF2, 0.33 (37%) in r²SCAN+rVV10, 0.18 (21%) in optB88-vdW and 0.27 (30%) in RPBE. These are too few for a pass.", "A lower arrangement may exist. A fragment that is no step's reactant has seldom had such a start.", "Of 161 random states and tops on covered faces, a search twice as long from another seed found one lower by over 0.1 eV for 29 (18%), by 1.12 eV at most, and only a higher one for 25. It found one for 1 of the 2 that had none.", "In 14 random cases with no spin in the narrower cells, VASP's r²SCAN+rVV10 gave the saddles' heights over their two ends within 0.008 eV of this program's on average (1.0% of their mean size), and 0.04 eV at worst."], "outcome": "Its barrier is unknown, which doesn't show that the step is slow. At the top that was found, a spectator had reacted or been pushed off, or an atom of the slab had left its site. That may mean that the layer leaves it no room or reacts with it, or only that the search failed.", "reaction_energy_eV": {"clean": {"rev-vdW-DF2": -1.31, "r²SCAN+rVV10": -1.52, "optB88-vdW": -1.25, "RPBE": -0.99}}, "doubts": ["Some of these results are doubtful; see the notes after them."], "notes_on_the_results": {"doubts": ["SiF4*, with the layer, moves an atom of the slab by about 2.08 Å, so it doesn't simply lie on the face as that was cut.", "F*, with the layer, moves an atom of the slab by about 2.09 Å, so it doesn't simply lie on the face as that was cut.", "In rev-vdW-DF2 2 of 4 starts of F* didn't stay as they were. The lowest of those moved an atom of the surface by 2.2 Å, 0.10 eV above the given state.", "SiF3*, with the layer, moves an atom of the slab by about 2.0 Å, so it doesn't simply lie on the face as that was cut.", "In rev-vdW-DF2 2 of 4 starts of SiF3* didn't stay as they were. The lowest of those moved an atom of the surface by 2.4 Å, 0.97 eV below the given state, which may be short-lived."]}, "run_times": ["a search for a fragment's layers with the learned potential PET-MAD (120 atoms): 2,787 s on 16 vCPUs (AMD EPYC).", "anneals by molecular dynamics, and relaxations with a learned potential, and not DFT (112 atoms): 114 s on one shared H100.", "relaxations with a learned potential, and not DFT (112 atoms): 2 s on one shared H100.", "rev-vdW-DF2 relaxation of a slab in our DFT code, 4 runs (112 atoms): 133 to 254 s each on 16 vCPUs (AMD EPYC).", "rev-vdW-DF2 single point on a slab in our DFT code, with a search for lower electronic states, 4 runs (112 to 117 atoms): 40 to 399 s each on 16 vCPUs (AMD EPYC).", "a search for a fragment's poses with the learned potential PET-MAD (101 atoms): 433 s on 16 vCPUs (AMD EPYC).", "a search for a step's saddles with the learned potential PET-MAD, 2 runs (101 to 117 atoms): 1,298 to 2,000 s each on 16 vCPUs (AMD EPYC, Intel Xeon).", "a search for a fragment's poses among spectators with the learned potential PET-MAD (117 atoms): 1,532 s on 16 vCPUs (AMD EPYC).", "rev-vdW-DF2 search for a saddle and its ends in our DFT code, with the learned potential PET-MAD choosing the steps, 2 runs (117 atoms): 1,103 to 2,034 s each on 16 vCPUs (AMD EPYC, Intel Xeon).", "r²SCAN+rVV10 single point on a slab in our DFT code, with a search for lower electronic states, 2 runs (112 to 117 atoms): 140 to 234 s each on 16 vCPUs (AMD EPYC, Intel Xeon).", "optB88-vdW single point on a slab in our DFT code, with a search for lower electronic states, 2 runs (112 to 117 atoms): 50 to 63 s each on 16 vCPUs (Intel Xeon).", "RPBE single point on a slab in our DFT code, with a search for lower electronic states, 2 runs (112 to 117 atoms): 33 to 36 s each on 16 vCPUs (AMD EPYC).", "rev-vdW-DF2 relaxation of a held top in our DFT code, with the learned potential PET-MAD choosing the steps (117 atoms): 132 s on 16 vCPUs (AMD EPYC).", "rev-vdW-DF2 force constants of an adsorbate by finite differences in our DFT code (117 atoms): 806 s on 16 vCPUs (AMD EPYC)."]}